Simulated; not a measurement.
{"formula": "Sc2Pt9Ag", "space_group": "P4/mmm", "property": "Bader charges", "method": {"name": "r²SCAN, with Bader's analysis of the density", "program": "our DFT code", "known_error": "In our tests on over 100 crystals, our DFT code's and VASP's mean charges of an element differed by 0.01 e in the median, and by about 0.3 e at most, in perchlorates, where our DFT code's match a calculation with all the electrons."}, "notes": ["Sites are numbered by element in the order of the structure's list, and are given only where an element's atoms differ by 0.05 e or more.", "A Bader charge is not an oxidation state: in a salt it's usually smaller, and in an alloy it also counts how the atoms share the space.", "Our own script averages the atoms' charges, and gives any maximum of the density on a bond between two like atoms of a non-metal or metalloid to those atoms.", "Electrons between the atoms, as in an electride, count as an atom's unless the density has a maximum there.", "The values leave out spin–orbit coupling."], "structure": {"cell": {"a": 3.97, "c": 11.97}, "sites": [["Sc", "2g", 0, 0, 0.3315], ["Pt", "1c", 0.5, 0.5, 0], ["Pt", "2e", 0, 0.5, 0.5], ["Pt", "2h", 0.5, 0.5, 0.335], ["Pt", "4i", 0, 0.5, 0.1692], ["Ag", "1a", 0, 0, 0]], "relaxed_in": "r²SCAN", "starting_structure": "a calculated one from the Alexandria database"}, "values": {"mean_charges_e": {"Sc": 1.72, "Pt": -0.42, "Ag": 0.31}, "charges_of_unlike_sites_e": {"Pt1": -0.17, "Pt2": -0.54, "Pt3": -0.52, "Pt4": -0.36}, "mean_basin_volumes_Å3": {"Sc": 9.0, "Pt": 17.4, "Ag": 13.7}}, "ground_state": {"method": "r²SCAN", "program": "our DFT code", "energy_above_hull_meV_per_atom": 22, "magnetic_order": "none"}, "run_times": {"this_property": ["Our DFT code, r²SCAN single point with Bader charges (12 atoms, 486 k-points): 47 s on 4 vCPUs (Intel Xeon)."]}}